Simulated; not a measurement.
{"material": "amorphous SiO₂/largely crystalline HfO₂ with an oxide layer of 75% Ho and 25% Ti", "family": "dipole layers between amorphous silica and largely crystalline hafnia", "design": {"dopant": "Ti", "codopant": "Ho", "share": 75}, "added_cations_1e14_per_cm2": {"Ho": 5.44, "Ti": 1.81}, "method": "Learned potentials made this structure. NEP89 quenched the two films, and PET-MAD relaxed them, and then, with every mass set to 25 u, melted the middle of the stack at 5000 K, held it at 3200 K for 4.5 ps, cooled it to 1400 K in 9 ps and then to 100 K, and relaxed it. r²SCAN in our DFT code at 500 eV (PAW, Γ point, dipole correction) then relaxed it for up to 12 steps, towards 0.12 eV/Å. Atoms tagged 0 stayed where the potentials put them, and those tagged 2 moved as one body. The undoped stacks' and crystalline oxides' values were calculated beforehand in our DFT code, with the same PAW files. A threshold shift is the vacuum step of a blank, which is the same stack with a layer of HfO₂, less this stack's. The learned potential is poor for open 4f shells, so it melted Y in place of Ho, and only the DFT relaxation tells the two apart. There Ho is trivalent, with its 4f electrons held in the core, so their levels are left out of the gap.", "check_against_measurements": "This method missed its check: for six elements, differences between mean shifts were 0.32 V off, where 0.25 was allowed and predicting no change gives 0.44. That supports a large change's direction, and not its size. The other quantities are unchecked. No measured shift was compared for Ho. Measured with Ti alone, in other stacks: about +0.25 V for 1 nm of its oxide (Maeng et al., Applied Physics Letters 96, 082905, 2010).", "limits": "There is no silicon channel, gate metal or fixed charge, and the layer was put at the interface by hand. The potentials have no explicit long-range electrostatics. PET-MAD's energies favour large dipoles more than r²SCAN's do, so it probably exaggerates differences between layers. The slab's free faces can set its gap. The melt's height is fixed by an assumed volume for each oxide, which the added thickness mostly repeats.", "note": "This is one small glass. Its step scatters from glass to glass by 0.6 to 1.2 V, depending on the layer, so only the mean of many is a prediction. A state's shares are as our DFT code divides it among the atoms, and another division would give other shares.", "caution": "Some of these results are doubtful; see the notes after them.", "zero_of_the_shifts": "The blank only adds HfO₂ to HfO₂, which should shift nothing, yet its vacuum step lies 0.26 ± 0.05 V from that of the stack with no layer, for an unknown cause. So the zero of these shifts is unsure by about that much, and those from the blank were mostly more negative than the measured ones. This layer's mean shift is negative from the blank and positive from the stack with no layer, so the calculation doesn't show which way it moves a threshold.", "threshold_shift_of_all_cells_V": {"mean": -0.199, "standard_error": 0.074, "cells": 127, "mean_from_the_stack_with_no_layer": 0.061}, "r2SCAN": {"vacuum_step_hafnia_less_silica_eV": -1.133, "slab_gap_eV": 3.502, "highest_filled_state_shares": {"Si": 0.03, "O": 0.96, "Hf": 0.0, "Ho": 0.02, "Ti": 0.0}, "lowest_empty_state_shares": {"Si": 0.0, "O": 0.19, "Hf": 0.03, "Ho": 0.01, "Ti": 0.77}, "threshold_shift_V": -0.115, "largest_force_left_eV_per_angstrom": 0.944, "dopants": {"Ho": {"effective_coordination_number": 5.59, "oxygen_bond_angstrom": 2.245, "share_of_its_oxygens_on_Si": 0.26, "share_of_its_oxygens_on_Hf": 0.63}, "Ti": {"effective_coordination_number": 4.3, "oxygen_bond_angstrom": 1.858, "share_of_its_oxygens_on_Si": 0.22, "share_of_its_oxygens_on_Hf": 0.56}}, "Si_O_Si_bridges": 44, "oxygens_on_one_Si": 8, "O_O_bonds": 0}, "structure_from_the_learned_potentials": {"cell_angstrom": [10.5, 10.5, 29.0], "elements": "Si O O O O O O Si O Si O O Si O Si Si O O O O O O O Si O Si Si Si O Si O O Si O Si O O O Si Si O O O O O O Si Si O O O O O O Si Si O O O O O Si Si O O O O Si O Si O Si Hf O O Hf O O Hf Hf Hf O O Hf O O Hf O O O O O O Hf Hf O O Hf O O O O O O O O Hf O O Hf O O Hf Hf O O Hf O O O O O O Hf O Hf O O O Hf O O O Hf Hf Hf Hf O O O O O Hf Hf O Ho O O O O O Ti O Ho O Ho O O O Ho O Ho O Ti Ho", "tags": "111010101010111010011001010101100011111010010110000111001101001101000001211112221112221121212212111211121112221221221211222121111212212121212222111111111111111111111", "positions_angstrom": [[7.185, 4.145, 11.825], [1.121, 10.467, 11.087], [9.794, 7.186, 19.736], [4.388, 4.452, 6.133], [3.923, 6.201, 13.191], [7.135, 4.186, 6.066], [0.739, 4.855, 11.817], [8.097, 5.47, 6.441], [6.992, 2.554, 11.984], [2.338, 1.19, 5.877], [6.287, 1.373, 9.845], [5.652, 2.505, 7.51], [5.718, 7.499, 9.694], [7.12, 6.703, 9.796], [0.226, 6.163, 12.616], [0.326, 8.301, 8.502], [5.965, 8.895, 10.447], [5.387, 7.601, 8.111], [7.51, 8.94, 7.044], [5.972, 0.171, 12.2], [4.75, 7.474, 15.46], [2.685, 3.723, 7.845], [7.8, 0.941, 7.634], [1.9, 3.82, 11.312], [9.202, 10.196, 5.489], [5.882, 1.574, 11.392], [0.176, 9.542, 5.82], [4.357, 5.651, 11.705], [9.549, 5.746, 5.74], [3.568, 2.042, 13.029], [0.345, 5.994, 14.242], [5.148, 8.707, 5.849], [6.307, 1.23, 8.282], [0.181, 9.492, 7.434], [2.325, 10.16, 10.094], [5.783, 4.922, 11.917], [9.831, 8.206, 9.797], [4.556, 6.787, 10.564], [7.358, 5.254, 9.15], [5.132, 10.328, 6.105], [8.101, 4.541, 13.1], [1.743, 5.409, 5.905], [5.978, 4.854, 8.347], [3.239, 4.704, 11.068], [0.517, 6.892, 7.712], [2.96, 1.078, 9.49], [3.965, 7.659, 13.974], [0.481, 6.482, 6.138], [0.49, 7.967, 5.352], [2.345, 2.781, 5.42], [3.814, 0.568, 5.56], [3.564, 9.623, 11.104], [1.804, 8.883, 9.146], [0.885, 7.626, 12.066], [2.765, 4.144, 6.275], [6.256, 7.944, 6.78], [7.822, 4.296, 10.346], [5.009, 8.492, 13.026], [8.501, 5.274, 8.017], [4.382, 2.088, 11.577], [6.557, 0.323, 5.442], [7.849, 10.387, 6.373], [5.055, 9.409, 11.697], [9.27, 6.633, 11.972], [1.267, 0.123, 5.248], [1.5, 3.08, 9.899], [5.297, 0.058, 7.731], [2.272, 2.344, 8.59], [1.971, 1.234, 7.461], [5.749, 4.013, 6.956], [7.004, 6.656, 6.161], [9.85, 8.103, 11.446], [9.993, 2.141, 23.317], [6.978, 9.283, 18.061], [7.11, 3.796, 20.063], [0.548, 5.639, 19.575], [6.898, 5.53, 18.212], [3.595, 3.89, 23.744], [2.153, 7.389, 22.222], [4.744, 5.638, 23.31], [3.324, 3.623, 17.811], [4.199, 5.625, 17.969], [4.467, 9.252, 17.767], [9.992, 5.64, 23.326], [5.993, 5.639, 21.725], [6.035, 0.388, 23.691], [0.542, 2.21, 19.604], [1.862, 3.9, 19.845], [8.844, 7.392, 23.752], [4.625, 7.425, 19.768], [8.847, 0.397, 23.752], [1.906, 0.461, 20.155], [8.845, 3.889, 23.747], [4.742, 9.136, 23.316], [0.399, 9.041, 19.612], [0.743, 9.134, 21.74], [9.938, 0.408, 19.711], [8.288, 3.854, 18.364], [4.409, 1.763, 17.864], [0.786, 3.892, 23.69], [1.781, 3.833, 16.425], [7.266, 3.994, 15.967], [1.831, 7.368, 20.068], [3.271, 9.137, 21.928], [9.673, 2.292, 18.009], [1.833, 1.81, 17.978], [0.447, 5.225, 16.092], [8.522, 2.142, 21.928], [0.787, 0.391, 23.69], [7.408, 7.391, 22.219], [7.191, 7.446, 16.422], [3.595, 7.389, 23.743], [9.994, 9.14, 23.327], [5.511, 5.556, 19.665], [8.522, 9.143, 21.941], [3.267, 5.639, 21.927], [8.495, 0.384, 18.251], [0.75, 2.14, 21.735], [9.931, 3.57, 15.39], [7.15, 0.39, 20.074], [0.741, 5.644, 21.738], [3.274, 2.138, 21.934], [6.036, 3.896, 23.69], [5.768, 2.035, 19.608], [3.596, 0.387, 23.747], [5.746, 9.128, 19.682], [4.586, 0.311, 19.96], [4.613, 3.772, 16.374], [7.09, 2.093, 18.032], [7.41, 0.392, 22.224], [9.458, 8.986, 18.141], [8.52, 5.642, 21.937], [6.035, 7.385, 23.686], [8.261, 7.369, 18.285], [7.406, 3.892, 22.218], [3.114, 0.296, 18.553], [4.742, 2.139, 23.323], [1.76, 9.312, 18.125], [5.996, 2.145, 21.74], [7.161, 7.471, 20.009], [0.786, 7.391, 23.7], [5.996, 9.135, 21.733], [2.157, 3.888, 22.218], [2.159, 0.388, 22.219], [9.789, 4.008, 19.766], [3.044, 7.475, 18.172], [6.332, 10.172, 15.443], [9.011, 0.413, 16.362], [4.64, 2.634, 14.078], [9.392, 5.521, 17.534], [0.113, 0.487, 14.355], [8.309, 3.51, 14.576], [3.08, 0.636, 13.597], [8.552, 10.37, 14.22], [2.564, 8.286, 14.292], [5.764, 2.018, 15.735], [9.318, 9.272, 12.411], [7.701, 1.872, 14.415], [1.381, 6.1, 17.728], [0.378, 1.699, 16.08], [4.579, 3.726, 19.6], [1.47, 9.812, 13.086], [2.208, 2.89, 12.612], [5.914, 8.822, 16.433], [5.741, 5.575, 16.229]]}, "structure_after_r2SCAN": {"cell_angstrom": [10.5, 10.5, 29.0], "elements": "Si O O O O O O Si O Si O O Si O Si Si O O O O O O O Si O Si Si Si O Si O O Si O Si O O O Si Si O O O O O O Si Si O O O O O O Si Si O O O O O Si Si O O O O Si O Si O Si Hf O O Hf O O Hf Hf Hf O O Hf O O Hf O O O O O O Hf Hf O O Hf O O O O O O O O Hf O O Hf O O Hf Hf O O Hf O O O O O O Hf O Hf O O O Hf O O O Hf Hf Hf Hf O O O O O Hf Hf O Ho O O O O O Ti O Ho O Ho O O O Ho O Ho O Ti Ho", "tags": "111010101010111010011001010101100011111010010110000111001101001101000001211112221112221121212212111211121112221221221211222121111212212121212222111111111111111111111", "positions_angstrom": [[6.955, 4.179, 11.783], [1.052, 10.611, 11.033], [8.998, 6.397, 19.37], [4.388, 4.452, 6.133], [3.365, 6.058, 12.654], [7.135, 4.186, 6.066], [0.692, 4.915, 11.583], [8.097, 5.47, 6.441], [6.94, 2.53, 12.068], [2.338, 1.19, 5.877], [6.283, 1.359, 9.864], [5.652, 2.505, 7.51], [5.654, 7.459, 9.66], [7.054, 6.674, 9.844], [0.003, 6.089, 12.472], [0.326, 8.301, 8.502], [5.792, 8.884, 10.369], [5.387, 7.601, 8.111], [7.51, 8.94, 7.044], [5.853, 0.054, 12.202], [4.151, 6.762, 15.03], [2.685, 3.723, 7.845], [7.8, 0.941, 7.634], [1.743, 3.79, 11.092], [9.202, 10.196, 5.489], [5.865, 1.487, 11.409], [0.176, 9.542, 5.82], [4.09, 5.532, 11.293], [9.549, 5.746, 5.74], [3.589, 2.369, 13.024], [0.025, 5.704, 14.053], [5.148, 8.707, 5.849], [6.307, 1.23, 8.282], [0.181, 9.492, 7.434], [2.262, 10.225, 10.076], [5.508, 4.825, 11.57], [9.736, 8.124, 9.677], [4.358, 6.76, 10.304], [7.352, 5.242, 9.156], [5.132, 10.328, 6.105], [7.537, 4.573, 13.218], [1.743, 5.409, 5.905], [5.978, 4.854, 8.347], [3.102, 4.508, 10.575], [0.517, 6.892, 7.712], [2.998, 1.111, 9.503], [3.635, 7.374, 13.595], [0.481, 6.482, 6.138], [0.49, 7.967, 5.352], [2.345, 2.781, 5.42], [3.814, 0.568, 5.56], [3.406, 9.68, 11.215], [1.768, 8.91, 9.188], [0.452, 7.697, 12.112], [2.765, 4.144, 6.275], [6.256, 7.944, 6.78], [7.731, 4.241, 10.362], [4.876, 8.166, 12.817], [8.501, 5.274, 8.017], [4.395, 2.07, 11.621], [6.557, 0.323, 5.442], [7.849, 10.387, 6.373], [4.927, 9.3, 11.661], [9.054, 6.377, 11.731], [1.267, 0.123, 5.248], [1.27, 2.947, 9.775], [5.297, 0.058, 7.731], [2.272, 2.344, 8.59], [1.971, 1.234, 7.461], [5.749, 4.013, 6.956], [7.004, 6.656, 6.161], [9.454, 7.942, 11.292], [9.184, 1.306, 22.868], [6.259, 8.454, 17.692], [6.301, 2.918, 19.585], [-0.295, 4.845, 19.136], [6.078, 4.752, 17.79], [2.786, 3.055, 23.294], [1.344, 6.554, 21.773], [3.935, 4.804, 22.861], [2.506, 2.793, 17.507], [3.385, 4.822, 17.536], [3.735, 8.408, 17.379], [9.182, 4.806, 22.876], [5.184, 4.804, 21.276], [5.226, -0.447, 23.242], [-0.306, 1.432, 19.176], [1.063, 3.094, 19.398], [8.035, 6.557, 23.303], [3.824, 6.6, 19.387], [8.038, -0.438, 23.302], [1.081, -0.406, 19.706], [8.036, 3.054, 23.298], [3.933, 8.301, 22.866], [-0.371, 8.242, 19.165], [-0.066, 8.299, 21.291], [9.13, -0.378, 19.237], [7.436, 3.06, 17.89], [3.598, 0.892, 17.468], [-0.023, 3.057, 23.241], [0.972, 3.131, 16.063], [6.67, 3.29, 15.795], [1.041, 6.557, 19.638], [2.462, 8.302, 21.479], [8.834, 1.535, 17.562], [1.032, 1.03, 17.575], [-0.302, 4.593, 15.71], [7.713, 1.307, 21.479], [-0.022, -0.444, 23.241], [6.599, 6.556, 21.769], [6.476, 6.621, 16.034], [2.786, 6.554, 23.293], [9.185, 8.305, 22.878], [4.692, 4.739, 19.216], [7.712, 8.308, 21.492], [2.458, 4.804, 21.477], [7.75, -0.444, 17.756], [-0.059, 1.305, 21.285], [9.164, 3.004, 14.852], [6.343, -0.421, 19.631], [-0.068, 4.809, 21.289], [2.465, 1.303, 21.484], [5.227, 3.061, 23.241], [4.975, 1.177, 19.155], [2.787, -0.448, 23.297], [4.959, 8.303, 19.257], [3.767, -0.534, 19.556], [3.912, 2.894, 16.195], [6.26, 1.211, 17.508], [6.6, -0.443, 21.774], [8.694, 8.151, 17.72], [7.711, 4.807, 21.488], [5.226, 6.55, 23.237], [7.482, 6.535, 17.891], [6.597, 3.057, 21.769], [2.316, -0.546, 18.134], [3.933, 1.304, 22.873], [0.993, 8.473, 17.672], [5.187, 1.31, 21.291], [6.355, 6.641, 19.596], [-0.024, 6.556, 23.251], [5.187, 8.3, 21.284], [1.348, 3.054, 21.768], [1.35, -0.447, 21.77], [8.986, 3.198, 19.334], [2.293, 6.668, 17.816], [5.715, 9.466, 15.187], [8.541, -0.435, 15.968], [4.64, 3.172, 13.956], [8.655, 4.757, 17.193], [-0.291, 0.023, 14.005], [7.464, 2.934, 14.211], [3.281, 0.972, 13.837], [8.049, 9.853, 13.886], [2.447, 8.35, 13.926], [5.027, 1.221, 15.448], [8.493, 9.012, 11.96], [7.007, 1.192, 14.293], [0.601, 5.379, 17.333], [-0.373, 1.204, 15.765], [3.77, 2.89, 19.206], [1.552, 10.041, 13.0], [2.142, 2.947, 12.437], [5.269, 8.043, 16.079], [4.951, 4.696, 15.688]]}, "notes_on_the_results": {"known_limit": "Where our DFT code holds a lanthanide's 4f shell in the core, it uses pslibrary's PAW files with an added f projector. That projector was set by agreement with VASP, so a repeat in VASP isn't wholly independent. "}, "run_times": ["melt and quench of 2 cells with the learned potential PET-MAD, 64 runs (165 atoms): 2,099 to 6,058 s each on 4 vCPUs (AMD EPYC, Intel Xeon).", "r²SCAN relaxation in our DFT code, 128 runs (165 atoms): 140 to 911 s each on 16 vCPUs (AMD EPYC, Intel Xeon).", "HSE06 single point in our DFT code, 4 runs (165 atoms): 481 to 736 s each on 16 vCPUs (AMD EPYC)."]}